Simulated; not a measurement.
{"formula": "BaBiO3", "space_group": "R3", "property": "spin–orbit splittings at the band edges", "method": {"name": "r²SCAN with spin–orbit coupling", "program": "dft", "known_error": "In our tests on 11 semiconductors with no atom heavier than tellurium, r²SCAN's split-off energies were typically 5% under the measured ones (in Carrier and Wei, arXiv:cond-mat/0403409), while its gaps are usually too narrow, and its spin splittings have had only one test against measurement (Sakano et al., arXiv:1205.3005)."}, "notes": ["The bands, and so the gap, were made self-consistent with spin–orbit coupling, with no atom moved.", "Coordinates of k are in the reciprocal axes of the conventional cell.", "The remaining notes are on the crystal's structure and ground state.", "The gap in r²SCAN is typically 20 to 30% too narrow, by our tests."], "caution": "The crystal's structure or ground state is in some doubt; see the notes after the results.", "structure": {"cell": {"a": 6.119, "c": 16.812}, "sites": [["Ba", "3a", 0, 0, 0], ["Ba", "3a", 0, 0, 0.2595], ["Bi", "3a", 0, 0, 0.4737], ["Bi", "3a", 0, 0, 0.7827], ["O", "9b", 0.0659, 0.3884, 0.5281], ["O", "9b", 0.0804, 0.7446, 0.3841]], "relaxed_in": "r²SCAN", "starting_structure": "a calculated one from the Alexandria database"}, "values": {"r²SCAN_gap_without_the_coupling_eV": 2.0, "r²SCAN_gap_with_the_coupling_eV": 1.99, "valence_top_at": "near k = (0.63, −0.31, 0.81)", "conduction_bottom_at": "near k = (0.52, −0.48, 1)", "valence_spin_splitting_meV": 1, "conduction_spin_splitting_meV": 6, "conduction_spin_splitting_coefficient_α_eV_Å": 0.07}, "ground_state": {"method": "r²SCAN", "program": "dft", "energy_above_hull_meV_per_atom": 91, "magnetic_order": "none"}, "notes_on_the_results": {"notes": ["Without the coupling, neither edge is a threefold level that lies clear of the other bands, so no split-off energy is given.", "Spins at the valence edge: the band's two branches lie within 1 meV of each other. The edge is a valley away from the k-points at which time reversal makes them meet, so it has no linear coefficient.", "Spins at the conduction edge: the band's two branches lie 6.0 meV apart. The edge lies 0.043 Å⁻¹ from the zone-boundary point k = (0, 0.5, 1), where time reversal makes them meet, and under 1 meV lower than the band there. Near that point they part by 2αk, with a linear coefficient α of 0.07 eV Å roughly along [1 0 0], under 0.05 roughly along [0 2 3], and next to nothing at right angles to both. The spins mix Rashba's pattern with a radial one. Their component along any one axis makes up at most 88% of their squared length, with each direction of k weighted by its splitting squared. The points that are equivalent to it, or nearly, have other axes, and over them all the share is 47%. Rashba's pattern makes up 37% of the spins' squared length, with the same weights.", "The remaining notes are on the crystal's structure and ground state.", "The crystal lies 91 meV per atom above another structure of this formula, a measured one (COD 2100570) in space group C2/m."]}, "run_times": {"this_property": ["r²SCAN+SOC single point with band energies (10 atoms, 4×4×4 k-mesh, with a search for the band edges over many further k-points): 33 s on 16 vCPUs (Intel Xeon)."]}}